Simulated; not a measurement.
{"formula": "K3TlTe4", "space_group": "Immm", "property": "band gap", "method": {"name": "HSE06, without phonons or spin–orbit coupling, but for the values that name the coupling", "program": "dft", "known_error": "In our tests on 27 semiconductors to which it gave under 1 eV, HSE06 missed the measured gap by 0.2 eV on average."}, "notes": ["The change that spin–orbit coupling makes to the gap is from HSE06 made self-consistent with it.", "The gap with the coupling is the one to compare with measurement.", "In our tests on 16 gaps under 4 eV, HSE06 with the coupling was 0.2 eV narrower than measured on average, and it can be 1 eV narrower in an ionic crystal.", "Coordinates of k are in the reciprocal axes of the conventional cell."], "caution": "Some of these results are doubtful; see the notes after them.", "structure": {"cell": {"a": 5.019, "b": 6.956, "c": 19.156}, "sites": [["K", "2a", 0, 0, 0], ["K", "4j", 0.5, 0, 0.2979], ["Tl", "2c", 0.5, 0.5, 0], ["Te", "8l", 0, 0.2991, 0.3734]], "relaxed_in": "r²SCAN+rVV10", "starting_structure": "a calculated one from the Alexandria database"}, "values": {"band_gap_eV": 0.39, "gap_type": "indirect", "valence_top_at": "Γ", "conduction_bottom_at": "zone-boundary point k = (0, 0.5, 0.5)", "least_direct_gap_eV": 0.66, "least_direct_gap_at": "zone-boundary point k = (0, 0.5, 0.5)", "band_gap_with_spin_orbit_eV": 0.23, "least_direct_gap_with_spin_orbit_eV": 0.48}, "ground_state": {"method": "r²SCAN+rVV10", "program": "dft", "energy_above_hull_meV_per_atom": 103, "band_gap_eV": 0.0, "band_gap_with_spin_orbit_eV": 0.0, "magnetic_order": "none"}, "notes_on_the_results": {"notes": ["In so narrow a gap the coupling may have inverted the bands, which this calculation doesn't check.", "The remaining notes are on the crystal's structure and ground state.", "The ground state's bands, in r²SCAN+rVV10, touch or overlap only slightly, and that functional can close a real gap.", "Spin–orbit coupling takes the ground state's density of states at the Fermi level from 0.10 to 0.16 per eV per atom."]}, "run_times": {"this_property": ["HSE06 single point with band energies, 6 runs (8 atoms): from 13 s (15 k-points, bands at 6 k-points) to 42 s (32 k-points, bands at 7 k-points) on 16 vCPUs (Intel Xeon), summing to 2.8 min.", "HSE06+SOC single point with band energies, 2 runs (8 atoms, 32 k-points): 65 s (bands at 1 k-point) and 2.6 min (bands at 7 k-points) on 32 vCPUs (Intel Xeon).", "Together these used 2.7 vCPU-hours."]}}